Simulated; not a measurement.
{"material": "amorphous Ge₂₄Sb₁₃Te₆₃", "nominal_atomic_percent": {"Ge": 24.0, "Sb": 13.0, "Te": 63.0}, "how_its_cells_were_made": "A learned potential (a NEP) cooled 6 melts of about 101 atoms (starting temperature 1200 K) at 0.7 K/ps, under 0.3 GPa, and another, PET-MAD, annealed them. VASP, in r²SCAN+rVV10 without spin, then relaxed each glass's atoms and volume at 0 K. The melts were cooled under a load, which was chosen to bring six trial glasses near their measured densities. So fast a quench leaves more disorder than a real glass has, and the composition may really crystallise or unmix.", "cell": "Number 1 of 4. One cell's values scatter about the glass's.", "atoms_in_the_cell": {"Ge": 25, "Sb": 14, "Te": 66}, "structure": {"method": "A learned potential's quench, last relaxed in r²SCAN+rVV10 by our DFT code.", "cubic_cell_side_angstrom": 15.279, "positions_angstrom": {"Ge": [[13.18, 13.85, 1.08], [11.52, 1.73, 4.1], [11.04, 8.98, 0.49], [2.6, 9.35, 5.55], [2.14, 13.93, 11.62], [5.25, 11.96, 2.85], [1.01, 1.18, 14.07], [12.54, 1.21, 7.35], [1.55, 5.52, 6.42], [4.58, 2.82, 8.99], [0.24, 3.43, 14.73], [7.53, 4.84, 10.78], [10.65, 5.9, 6.6], [8.98, 2.53, 14.33], [9.53, 1.72, 10.5], [2.36, 4.72, 14.66], [12.91, 14.47, 10.16], [0.89, 10.43, 12.28], [3.22, 7.71, 13.0], [14.07, 9.46, 5.61], [8.44, 3.06, 2.3], [5.64, 14.71, 10.22], [14.0, 13.99, 12.43], [4.79, 10.81, 11.33], [6.6, 5.17, 6.32]], "Sb": [[1.5, 12.87, 3.82], [10.31, 9.84, 6.61], [11.8, 12.87, 4.16], [14.35, 7.27, 13.77], [10.29, 13.57, 13.29], [7.91, 14.59, 1.12], [4.33, 1.56, 1.09], [5.83, 12.54, 6.62], [5.84, 9.04, 8.23], [8.01, 2.86, 5.98], [7.03, 8.06, 3.41], [1.87, 2.25, 9.02], [7.41, 7.65, 14.6], [9.9, 9.57, 11.97]], "Te": [[14.56, 8.57, 8.14], [1.73, 1.0, 2.18], [9.16, 10.67, 4.04], [5.39, 1.35, 6.94], [13.59, 11.47, 2.43], [12.1, 9.14, 9.34], [7.27, 14.94, 8.15], [8.07, 10.34, 13.99], [0.53, 4.73, 8.68], [7.82, 11.05, 8.33], [14.04, 4.51, 12.94], [5.31, 5.31, 8.65], [0.43, 12.17, 10.4], [5.33, 8.47, 1.09], [9.17, 7.13, 1.51], [3.16, 11.06, 13.41], [9.11, 3.84, 8.82], [12.05, 0.46, 13.39], [7.77, 0.28, 13.66], [11.13, 6.48, 9.35], [1.69, 8.38, 3.33], [13.1, 3.18, 5.79], [14.39, 14.69, 7.87], [7.1, 3.92, 0.2], [3.69, 4.31, 1.54], [0.83, 14.33, 0.4], [3.26, 14.53, 9.21], [7.78, 13.05, 4.45], [6.78, 1.61, 3.66], [5.97, 1.94, 11.05], [12.23, 1.79, 9.93], [14.45, 10.65, 14.29], [1.08, 8.02, 11.32], [13.51, 15.08, 3.59], [2.66, 11.04, 2.04], [3.65, 5.07, 12.45], [8.51, 7.42, 10.27], [3.56, 1.36, 13.67], [10.5, 1.85, 1.12], [5.2, 9.91, 5.35], [1.56, 1.49, 6.35], [12.59, 11.65, 6.67], [3.13, 3.6, 5.39], [2.56, 7.68, 7.53], [10.7, 13.07, 10.09], [10.94, 7.48, 13.49], [1.24, 11.47, 6.26], [10.23, 12.9, 0.91], [9.92, 3.77, 12.26], [12.33, 11.53, 12.42], [8.24, 7.24, 6.48], [6.5, 12.8, 11.83], [0.33, 0.78, 11.61], [13.22, 7.44, 1.32], [5.54, 13.24, 0.49], [12.13, 4.83, 1.25], [5.62, 8.29, 11.33], [4.14, 13.96, 4.38], [9.57, 4.49, 4.14], [5.23, 5.94, 4.25], [14.44, 3.43, 1.82], [3.78, 10.94, 8.91], [11.77, 7.86, 5.02], [15.23, 6.4, 4.6], [1.5, 7.12, 0.02], [10.5, 0.14, 6.13]]}}, "density": {"method": "The volume that VASP's r²SCAN+rVV10 gave after the learned potential's quench.", "known_error": "It was about 4% under the measured density in 32 chalcogenide glasses and films.", "g_per_cm3": 5.56}, "thermal_conductivity": {"method": "Calculated by the harmonic theory of Allen and Feldman, in r²SCAN+rVV10 without spin, by our plane-wave PAW DFT code. That relaxed the cell's atoms again at its volume, to 0.003 eV/Å, and found its force constants by perturbation theory, at 300 eV and Γ. They were interpolated to 4×4×4 wavevectors, with the long-ranged forces of the Born charges. A mode's diffusivity sums its couplings to the others by the heat flux, and we gave that sum's delta function a Gaussian's standard deviation of 0.27 meV, which is four spacings of the lower half of the modes. The modes have Bose–Einstein statistics, and the structure is frozen at every temperature. Anharmonicity, the long free paths of sound waves, any electrons' heat and a film's interfaces are left out.", "known_error": "It usually reads low, and it failed its check on changes. For about 35 chalcogenide glasses and films at room temperature, it gave a median of about 0.75 of the measured value, and 0.6 to 1.15 for eight in ten. Most bulk selenides read about 0.7, as did Ge₂Sb₂Te₅, the best-measured film, while one laboratory's films and two Te-rich glasses mostly read high. It followed the changes among bulk Ge–Ga–Se glasses, but among like tellurides it did worse than assuming none. Other temperatures are unchecked, and many such glasses soften or crystallise below 600 K.", "at_300_k_w_per_m_k": 0.138, "along_x_y_and_z_at_300_k_w_per_m_k": [0.139, 0.136, 0.138], "by_temperature_w_per_m_k": {"100 K": 0.129, "150 K": 0.134, "200 K": 0.136, "250 K": 0.137, "300 K": 0.138, "400 K": 0.138, "500 K": 0.138, "600 K": 0.139}}, "dielectric_response": {"method": "Perturbation theory in r²SCAN+rVV10 by our DFT code, on one shifted k-point, with the ions' part from the harmonic modes at Γ. One soft mode can dominate that part in a cell.", "known_error": "These weren't checked against measurements, and defect levels in a quenched cell's gap can inflate them. In 99 chalcogenide cells the electronic constant was a median 6% above that of a method in VASP, and the static one 9%. In this cell, the program warned that the k-points may be too few for this response.", "electronic_dielectric_constant": 17.6, "static_dielectric_constant": 34.3, "mean_born_charges_e": {"Ge": 2.17, "Sb": 3.66, "Te": -1.6}}, "notes_on_the_results": {"remarks": ["2 of the 6 melts ended with crystallites or stacked layers, and are left out."]}, "run_times": ["r²SCAN+rVV10 relaxation, perturbation theory with a field and Allen–Feldman sums in our DFT code (105 atoms): 3,777 s on 16 vCPUs (AMD EPYC)."]}